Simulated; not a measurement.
{"formula": "Na5CuF8", "space_group": "Cmmm", "property": "refractive index and optical absorption", "method": {"name": "r²SCAN by independent particles, moved to HSE06's gap, without excitons, local fields, phonons or spin–orbit coupling", "program": "dft", "known_error": "We have no test on magnets, and in our tests on 54 other crystals with direct gaps over 1.2 eV, it missed the refractive index measured below the gap by 3% on average."}, "notes": ["In a magnet one shift for all transitions is crude, and those within an ion's own shell, which colour many such crystals, are missing.", "The onsets share the error of HSE06's gap. In our tests on 44 magnetic insulators of 3d metals, HSE06 missed the measured gap, mostly an edge of absorption, by 0.7 eV on average, and was usually too wide.", "Coordinates of k are in the reciprocal axes of the conventional cell.", "The remaining notes are on the crystal's structure and ground state.", "r²SCAN can choose the wrong magnetic order, or give one to a crystal that really has none."], "caution": "The crystal's structure or ground state is in some doubt; see the notes after the results.", "values": {"refractive_index_at_long_wavelengths": 1.4, "electronic_permittivity": 1.97, "refractive_index_at_589_nm": 1.43, "refractive_index_at_589_nm_by_polarisation": {"along a": 1.42, "along b": 1.42, "along c": 1.44}, "birefringence_at_long_wavelengths": 0.017, "birefringence_at_589_nm": 0.021, "abbe_number": 24, "onset_of_direct_absorption_at_1_per_μm_eV": 4.12, "onset_above_band_gap_eV": 0.15, "onset_of_direct_absorption_at_10_per_μm_eV": 4.74, "direct_absorption_at_589_nm_per_μm": 0, "efficiency_of_an_ideal_solar_cell_0.5_μm_thick_by_direct_absorption_percent": 0.0}, "structure": {"cell": {"a": 6.486, "b": 9.132, "c": 6.491}, "sites": [["Na", "2a", 0, 0, 0], ["Na", "8m", 0.25, 0.25, 0.2429], ["Cu", "2d", 0, 0, 0.5], ["F", "4i", 0, 0.2393, 0], ["F", "4j", 0, 0.2091, 0.5], ["F", "8o", 0.2022, 0, 0.2902]], "relaxed_in": "r²SCAN", "starting_structure": "a calculated one, made by putting other elements into a structure from the Materials Project or the Crystallography Open Database and relaxing it with the learned potential PET-OMat"}, "ground_state": {"method": "r²SCAN", "program": "dft", "energy_above_hull_meV_per_atom": 31, "magnetic_order": "ferromagnetic", "kind_of_order_is_decided_in_this_method": false}, "notes_on_the_results": {"notes": ["Every transition is moved up by 1.68 eV, which makes the least direct gap 3.99 eV, as in HSE06. The band gap in HSE06 is 3.97 eV, and without phonons nothing is absorbed between the two.", "The transition across r²SCAN's least direct gap, at the zone-boundary point k = (0, 1, 0), is forbidden or nearly so: its Kane energy 2|p|²/m is under 0.01 eV. The first transition at that point whose mean Kane energy is 1 eV or more lies 2.46 eV higher.", "The polarisations' onsets lie close together: their spread, from where one reaches 1 per μm to where all do, is 0.08 eV.", "Up to 11 eV, the mean ε₂, smoothed by 0.1 eV, has peaks of 1.5 at 5.3 eV and 3.5 at 6.6 eV.", "The remaining notes are on the crystal's structure and ground state.", "Learned potentials relaxed some other structures of this formula and put them higher, and DFT didn't calculate them, so one may still be lower.", "The magnetic order is undecided, since the lowest states are too close to rank with confidence.", "Without a U, the gap in r²SCAN of a compound with moments on an open d shell can be several times too narrow."]}, "run_times": {"this_property": ["HSE06 single point with band energies (14 atoms, 48 k-points, bands at 3 k-points, spin-polarised): 31 s on 16 vCPUs (Intel Xeon).", "r²SCAN single point with independent-particle optics (14 atoms, 192 k-points, 96-point k-mesh for the optics, 103 bands, k·p interpolation between the k-points, spin-polarised): 33 s on 16 vCPUs (Intel Xeon).", "r²SCAN single point with independent-particle optics (14 atoms, 192 k-points, 1 k-point for the optics, 21 empty bands, spin-polarised): 18 s on 16 vCPUs (Intel Xeon).", "Together these used 22 vCPU-minutes."]}}